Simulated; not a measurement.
{"formula": "NaBa2TcN4", "space_group": "Pmmn", "property": "refractive index and optical absorption", "method": {"name": "r²SCAN by independent particles, moved to HSE06's gap, without excitons, local fields, phonons or spin–orbit coupling", "program": "dft", "known_error": "In our tests on 54 crystals with direct gaps over 1.2 eV, it missed the refractive index measured below the gap by 3% on average, while Abbe numbers were about a quarter too high, and absorption near the edge was often only half the measured."}, "notes": ["The onsets share the error of HSE06's gap. In our tests on 150 semiconductors to which it gave 1 to 4 eV, HSE06 missed the measured gap by 0.3 eV on average, and was up to about 1 eV too narrow in ionic ones.", "Coordinates of k are in the reciprocal axes of the conventional cell.", "The remaining notes are on the crystal's structure and ground state.", "The gap in r²SCAN is typically 20 to 30% too narrow, by our tests."], "values": {"refractive_index_at_long_wavelengths": 2.34, "electronic_permittivity": 5.5, "refractive_index_at_589_nm": 2.51, "refractive_index_at_589_nm_by_polarisation": {"along a": 2.46, "along b": 2.59, "along c": 2.48}, "birefringence_at_long_wavelengths": 0.073, "birefringence_at_589_nm": 0.127, "abbe_number": null, "onset_of_direct_absorption_at_1_per_μm_eV": 2.36, "onset_above_band_gap_eV": 0.1, "onset_of_direct_absorption_at_10_per_μm_eV": 3.38, "direct_absorption_at_589_nm_per_μm": 0, "efficiency_of_an_ideal_solar_cell_0.5_μm_thick_by_direct_absorption_percent": 12.5}, "structure": {"origin_choice": 2, "cell": {"a": 6.006, "b": 7.851, "c": 6.39}, "sites": [["Na", "2a", 0.25, 0.25, 0.2387], ["Ba", "4e", 0.25, 0.0019, 0.7726], ["Tc", "2b", 0.25, 0.75, 0.2087], ["N", "4e", 0.25, 0.5556, 0.3588], ["N", "4f", 0.5102, 0.25, 0.9631]], "relaxed_in": "r²SCAN", "starting_structure": "a calculated one from the Alexandria database"}, "ground_state": {"method": "r²SCAN", "program": "dft", "energy_above_hull_meV_per_atom": 0, "magnetic_order": "none"}, "notes_on_the_results": {"notes": ["Every transition is moved up by 0.67 eV, which makes the least direct gap 2.32 eV, as in HSE06. The band gap in HSE06 is 2.25 eV, and without phonons nothing is absorbed between the two.", "The transition across r²SCAN's least direct gap, at a point near k = (0, 0, 0.3), is weak: its Kane energy 2|p|²/m is 0.21 eV, as a mean over polarisations (0.00 along a, 0.62 along b and 0.00 along c). The first transition at that point whose mean Kane energy is 1 eV or more lies 1.69 eV higher.", "Some polarisation reaches 1 per μm at 2.32 eV, and at 3.24 eV all of them do, a spread of 0.92 eV. By axis, it is first reached at 2.90 eV along a, 2.32 eV along b and 3.24 eV along c.", "Up to 9 eV, the mean ε₂, smoothed by 0.1 eV, has peaks of 7.4 at 4.0 eV, 6.3 at 5.7 eV and 7.9 at 7.4 eV.", "The mean index rises by 0.1347 from 656 to 486 nm, for an Abbe number of 11.2, which doesn't count, since the crystal absorbs at or near those wavelengths.", "Sunlight (AM1.5G) offers 9.7 mA/cm² above the band gap of 2.25 eV, of which a film 500 nm thick on a mirror, with no reflection at its front, absorbs 7.0 by direct transitions. With only the radiative loss of a perfect absorber with that gap, a film's efficiency would be 12.5%."]}, "run_times": {"this_property": ["HSE06 single point with band energies (16 atoms, 36 k-points, bands at 8 k-points): 18 s on 16 vCPUs (AMD EPYC).", "r²SCAN single point with independent-particle optics (16 atoms, 72 k-points, 36-point k-mesh for the optics, 154 bands, k·p interpolation between the k-points): 87 s on 4 vCPUs (Intel Xeon).", "r²SCAN single point with independent-particle optics (16 atoms, 72 k-points, 1 k-point for the optics, 56 empty bands): 40 s on 4 vCPUs (Intel Xeon).", "Together these used 13 vCPU-minutes."]}}